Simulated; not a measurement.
{"formula": "TaI2Cl2", "space_group": "Immm", "property": "point defect", "of": {"defect": "Se on Cl's site"}, "method": {"name": "HSE06 supercell at one k-point, with the atoms held where r²SCAN+rVV10 left them after a search in PBEsol, and corrected for its size", "program": "VASP 6.6.1, with our DFT code for the band gap and the permittivities, and pydefect 0.10.1 for the correction"}, "notes": ["Charges from +1 to −1 were calculated, in a supercell of 50 atoms whose images lie 11.1 Å apart. There, at one mean-value k-point, away from Γ, VASP relaxed nine defect structures with PBEsol, and then, with r²SCAN+rVV10, the best at each charge that the defect held. A relaxation stops, often at its first step in the second functional, once it is predicted to gain under 4 meV more in the first or 8 meV in the second, and that gain is counted. One that runs out of steps may have up to 50 meV left. The size correction (after Kumagai and Oba) uses a static permittivity of 5.5 to 11.0 by axis.", "Only the nearest neighbours are listed, so longer bonds may be left out.", "The remaining notes are on the crystal's structure and ground state.", "The gap of a halide in r²SCAN+rVV10 is typically 25 to 35% too narrow, by our tests."], "structure": {"cell": {"a": 7.503, "b": 8.182, "c": 9.816}, "sites": [["Ta", "4e", 0.208, 0, 0], ["I", "4i", 0, 0, 0.231], ["I", "4j", 0.5, 0, 0.1936], ["Cl", "8n", 0.23, 0.2826, 0]], "relaxed_in": "r²SCAN+rVV10", "starting_structure": "a calculated one from the Materials Project"}, "values": {"host_band_gap_eV": 2.0, "stable_charges": [1, 0, -1], "transition_levels": [{"charges": "+1/0", "above_valence_band_eV": 0.41, "below_conduction_band_eV": 1.59}, {"charges": "0/-1", "above_valence_band_eV": 1.13, "below_conduction_band_eV": 0.87}]}, "ground_state": {"method": "r²SCAN+rVV10", "program": "our DFT code", "energy_above_hull_meV_per_atom": 0, "magnetic_order": "none"}, "notes_on_the_results": {"notes": ["VASP then ran HSE06 on three of the defect's structures and on the perfect cell, with the atoms held. Those are the states that were stable in r²SCAN or might become so, and the hybrid hasn't tested any other charge. The valence-band top is the perfect cell's highest level, moved by r²SCAN's step from its k-point to the true top, and the gap of 2.0 eV is HSE06's by our DFT code. These values leave out spin–orbit coupling, which narrows the ground state's gap by 0.06 eV.", "As the Fermi level rises through the gap, the defect's charge goes from +1 to 0, then −1. (+1/0) lies 0.41 eV above the valence-band top and 1.59 eV below the conduction-band bottom. (0/−1) lies 1.13 eV above the valence-band top and 0.87 eV below the conduction-band bottom.", "Counting from the valence-band top, the study from r²SCAN+rVV10's energies, in the same gap, has (+1/0) at 0.54 eV; (0/−1) at 1.15 eV.", "At a charge of −1, it has 1 Ta at 2.32 Å, where Cl had 1 Ta at 2.32 Å. At a charge of 0, with one unpaired electron and 85% of the atoms' spin on two Ta, it has 1 Ta at 2.30 Å, where Cl had 1 Ta at 2.32 Å. At a charge of +1, it has 1 Ta at 2.30 Å, where Cl had 1 Ta at 2.32 Å."], "on_the_method": {"known_error": "Only two deep acceptors' levels were checked, which were 0.06 and 0.13 eV deeper than measured."}}, "run_times": {"this_property": ["Our DFT code, r²SCAN single point, 2 runs (10 atoms): 8 s (3×3×3 k-mesh) and 13 s (5×5×5 k-mesh) on 4 vCPUs (AMD EPYC).", "Our DFT code, r²SCAN single point with band energies, 2 runs (10 atoms, 3×3×3 k-mesh): 11 s (bands at 24 k-points) and 18 s (bands at 55 k-points) on 4 vCPUs (AMD EPYC).", "Our DFT code, HSE06 single point with band energies (10 atoms, 4×4×4 k-mesh, bands at 2 k-points): 2.2 min on 16 vCPUs (Intel Xeon).", "Our DFT code, r²SCAN single point with band energies (10 atoms, 4×4×4 k-mesh, bands at 4 k-points): 17 s on 4 vCPUs (Intel Xeon).", "Our DFT code, r²SCAN DFPT Γ-point phonons, permittivity and Born charges with their ground state (10 atoms, 96 k-points, further k-points of its own for the field's response): 70 s on 16 vCPUs (Intel Xeon).", "pydefect, finite-size charge corrections, 10 runs: 2 to 3 s each on 4 vCPUs (AMD EPYC), summing to 23 s.", "Its runs, timed or not, include those on the perfect crystal, and the semilocal search for the defect's structures."]}}